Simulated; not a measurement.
{"formula": "NaTl2NpCl6", "space_group": "C2/m", "property": "relaxed structure and formation energy", "method": {"name": "r²SCAN+rVV10", "program": "dft", "known_error": "On compounds of Pa to Cm in our tests, with or without rVV10, it missed over 50 measured formation enthalpies by 0.07 to 0.08 eV per atom and 147 volumes by 2.2% on average."}, "notes": ["A learned potential took the relaxation's first steps, and DFT finished it. No distortion of lower symmetry was looked for, except any that an order of spins or orbitals brings, so the crystal may be unstable against one.", "The values with spin–orbit coupling rest on a further run, with no atom moved and the spins started along c. All the others leave it out. With Pa to Cm we haven't tested the coupling's effect on the formation energy against measurement, and it can differ much between functionals and between programs.", "The hull is built from a list of measured and predicted phases of these elements, in the same method. Most of those were relaxed by a learned potential and then loosely by DFT, which in a few left the potential's cell as it was.", "In our tests the cohesive energies of Th to Cm missed by up to 1 eV per atom.", "Without spin–orbit coupling, which lowers free atoms of Tl, Pb, Bi and Po, the cohesive energy is too high.", "A label such as Cl1 counts that element's sites, in the structure's order.", "The formation energy is relative to bcc Na, hcp Tl, α-Np and Cl₂ molecules.", "Our list of phases has no other structure of this formula, so none was compared.", "A partly filled 5f shell has several states in r²SCAN, and a calculation can end in one that is up to 0.1 eV per atom above the lowest, with another gap and another ranking of the magnetic orders.", "The moments on neptunium are the spins alone, without the orbital moment, which opposes the spin and is usually as large or larger. The real moments on neptunium, and their order, may be quite different, or they may vanish.", "Neptunium has no stable isotope, so this crystal is radioactive.", "Its gap is called direct or indirect in the zone of the magnetic cell, which is twice as large as the crystal's primitive cell and folds its bands. r²SCAN puts the filled 5f levels of neptunium too high and the empty ones too low, so the real gap may be much wider than r²SCAN's, as it was by 1.5 to 2 eV in our tests of three dioxides.", "With spin–orbit coupling a gap in r²SCAN+rVV10 is usually too narrow, so it needn't be nearer the real one than the gap without.", "r²SCAN+rVV10 can choose the wrong magnetic order, or give one to a crystal that really has none."], "caution": "Some of these results are doubtful; see the notes after them.", "values": {"formation_energy_eV_per_atom": -1.893, "energy_above_hull_meV_per_atom": 35, "cohesive_energy_eV_per_atom": 3.76, "band_gap_eV": 1.78, "gap_is_direct": false, "least_direct_gap_eV": 1.81, "density_g_per_cm3": 4.98, "volume_Å3_per_atom": 29.38, "magnetic_order": "antiferromagnetic", "kind_of_order_is_decided_in_this_method": false, "net_moment_μB_per_formula_unit": 0.0, "formation_energy_with_spin_orbit_eV_per_atom": -1.832, "band_gap_with_spin_orbit_eV": 1.24, "dimensions_of_bonding": 3, "is_polar": false, "nearest_neighbours_Å": {"Na–Cl": 2.72, "Np–Cl": 2.72, "Tl–Cl": 3.2}, "neighbours": {"Na": "6 Cl (4 at 2.72 and 2 at 2.73 Å) [NaCl₆ octahedron, angles 85 to 95°]", "Tl": "7 Cl (5 at 3.20 to 3.23 and 2 at 3.80 Å) [2 more Cl at 4.17 Å]", "Np": "6 Cl (2 at 2.72 and 4 at 2.73 Å) [NpCl₆ octahedron, angles 85 to 95°]", "Cl1": "1 Np at 2.72 Å, 1 Na at 2.73 Å and 3 Tl (1 at 3.22 and 2 at 3.80 Å)", "Cl2": "1 Na at 2.72 Å, 1 Np at 2.73 Å and 2 Tl at 3.20 and 3.23 Å"}, "lowest_mixture_of_other_formulas": [{"formula": "NpCl3", "space_group": "P6_3/m", "share_of_atoms": 0.4, "formation_energy_eV_per_atom": -2.533, "structure_is_from": "the Materials Project"}, {"formula": "TlCl", "space_group": "Pm-3m", "share_of_atoms": 0.4, "formation_energy_eV_per_atom": -1.214, "structure_is_from": "the Materials Project"}, {"formula": "NaCl", "space_group": "Fm-3m", "share_of_atoms": 0.2, "formation_energy_eV_per_atom": -2.147, "structure_is_from": "the Materials Project"}], "energy_above_that_mixture_meV_per_atom": 35}, "structure": {"cell": {"a": 12.775, "b": 7.355, "c": 7.649, "beta": 125.16}, "sites": [["Na", "2a", 0, 0, 0], ["Tl", "4i", 0.259, 0, 0.7809], ["Np", "2d", 0, 0.5, 0.5], ["Cl", "4i", 0.2483, 0, 0.3493], ["Cl", "8j", 0.0604, 0.249, 0.8083]], "relaxed_in": "r²SCAN+rVV10", "before_relaxation": {"source": "a calculated one from the Alexandria database", "space_group": "C2/m", "cell": {"a": 13.15, "b": 7.615, "c": 7.692, "beta": 125.28}, "sites": [["Na", "2a", 0, 0, 0], ["Tl", "4i", 0.2537, 0, 0.7817], ["Np", "2d", 0, 0.5, 0.5], ["Cl", "4i", 0.2559, 0, 0.3565], ["Cl", "8j", 0.06, 0.2529, 0.8045]]}}, "notes_on_the_results": {"notes": ["Through its 6 Cl, Na shares edges with 6 Tl, and corners with 2 Tl and 6 Np. Through its 7 Cl, Tl shares edges with 3 Na, 4 Tl and 3 Np, and corners with 1 Na, 2 Tl and 1 Np. Through its 6 Cl, Np shares edges with 6 Tl, and corners with 6 Na and 2 Tl.", "The magnetic order is undecided, since the orders that were compared may have ended in different structures or states.", "Against the structure on which the magnetic orders were first compared, the lowest one's relaxation strains the crystal by up to 2.0% and shifts atoms by up to 0.07 Å."]}, "run_times": {"relaxation_and_ground_state": ["The learned potential PET-OMat, first guess at the structure, which DFT may not use (10 atoms): 8 s on 4 vCPUs (AMD EPYC).", "r²SCAN+rVV10 single point, 6 runs (10 atoms, spin-polarised): from 51 s (3×3×3 k-mesh, light settings) to 2.6 min (3×3×3 k-mesh) on 4 vCPUs (Intel Xeon), summing to 7.6 min.", "r²SCAN+rVV10 single point, 4 runs (20 atoms, spin-polarised, light settings): from 19 s to 27 s (both of those: 18 k-points) on 16 vCPUs (Intel Xeon), summing to 89 s.", "r²SCAN+rVV10 relaxation, 4 runs (spin-polarised): from 62 s (10 atoms, 5×5×5 k-mesh, 2 steps) to 2.8 min (10 atoms, 3×3×3 k-mesh, 9 steps) on 16 vCPUs (Intel Xeon), summing to 8.1 min.", "r²SCAN+rVV10 relaxation (20 atoms, 64 k-points, spin-polarised, 7 steps): 14 min on 32 vCPUs (Intel Xeon).", "r²SCAN+rVV10 relaxation, with its SCF unconverged (20 atoms, 64 k-points, spin-polarised): 6.0 min on 16 vCPUs (Intel Xeon).", "r²SCAN+rVV10 single point with band energies, 5 runs (20 atoms, spin-polarised): from 94 s (12 k-points, bands at 13 k-points) to 2.9 min (64 k-points, bands at 72 k-points) on 16 vCPUs (Intel Xeon), summing to 12 min.", "r²SCAN+rVV10+SOC single point with band energies, 2 runs (20 atoms, 12 k-points): 16 min (bands at 13 k-points) and 58 min (with a search for the band edges over many further k-points) on 16 vCPUs (Intel Xeon).", "Together these used 35 vCPU-hours."]}}